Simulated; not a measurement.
{"formula": "Ga4SnSb2Te", "space_group": "I-42m", "property": "electronic permittivity and Born charges", "method": {"name": "HSE06 perturbation theory, with the ions held, on the structure from r²SCAN+rVV10", "program": "dft", "known_error": "In our tests of HSE06 on 19 crystals without moments, the electronic permittivity was typically 2% from the measured one, and at worst 35% too low."}, "notes": ["The structure's stability wasn't tested in HSE06.", "The remaining notes are on the crystal's structure and ground state.", "The ground state's two gaps alone don't show whether spin–orbit coupling has inverted the bands.", "Without spin–orbit coupling, a narrow gap in r²SCAN+rVV10 of a compound of Sb, Te, Hg or Tl can be too wide as well as too narrow.", "With spin–orbit coupling a gap in r²SCAN+rVV10 is usually too narrow, unless the bands are inverted, so it needn't be nearer the real one than the gap without."], "caution": "Some of these results are doubtful; see the notes after them.", "values": {"electronic_permittivity": null, "refractive_index": null, "principal_refractive_indices": null, "birefringence": null, "reflectance_below_the_gap": null, "electronic_polarisability_Å3_per_formula_unit": null, "electronic_permittivity_tensor": null, "born_charges_e": null}, "structure": {"cell": {"a": 6.131, "c": 12.32}, "sites": [["Ga", "8i", 0.2408, 0.2408, 0.1265], ["Sn", "2a", 0, 0, 0], ["Sb", "4d", 0, 0.5, 0.25], ["Te", "2b", 0, 0, 0.5]], "relaxed_in": "r²SCAN+rVV10", "starting_structure": "a calculated one from the Alexandria database"}, "ground_state": {"method": "r²SCAN+rVV10", "program": "dft", "energy_above_hull_meV_per_atom": 21, "magnetic_order": "none"}, "notes_on_the_results": {"notes": ["The numbers that follow are only as calculated, and are too unsure to count as results. The response to a field didn't converge with the k-points of our usual mesh, and no finer one was run.", "Electronic permittivity ε∞, with the ions held: 12.20 in the plane of a and b and 12.34 along c, with a mean of 12.25. Well below the gap and above the vibrations, the mean gives a refractive index of 3.499, and the birefringence is 0.019, with the higher index for a field along c.", "Born charges in e, as means over directions: Ga +1.79 (principal values +1.34, +1.94 and +2.08), Sn −0.35 (principal values −0.49, −0.49 and −0.07), Sb −1.86, Te −3.07.", "Where the gap without exact exchange is narrow or closed, as it is here, HSE06's electronic permittivity can be far off.", "Spin–orbit coupling may invert the bands, and these values, which leave it out, could then be far off."]}, "run_times": {"this_property": ["HSE06 single point (8 atoms, 32 k-points): 12 s on 16 vCPUs (AMD EPYC).", "HSE06 DFPT permittivity and Born charges with their ground state (8 atoms, 32 k-points): 10 min on 16 vCPUs (AMD EPYC).", "Together these used 2.8 vCPU-hours."]}}